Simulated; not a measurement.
{"formula": "SrPt4Bi12", "space_group": "Im-3", "property": "Bader charges", "method": {"name": "r²SCAN+rVV10, with Bader's analysis of the density", "program": "our DFT code", "known_error": "In our tests on over 100 crystals, our DFT code's and VASP's mean charges of an element differed by 0.01 e in the median, and by about 0.3 e at most, in perchlorates, where our DFT code's match a calculation with all the electrons."}, "notes": ["A Bader charge is not an oxidation state: in a salt it's usually smaller, and in an alloy it also counts how the atoms share the space.", "Our own script averages the atoms' charges, and gives any maximum of the density on a bond between two like atoms of a non-metal or metalloid to those atoms.", "Electrons between the atoms, as in an electride, count as an atom's unless the density has a maximum there.", "The values leave out spin–orbit coupling."], "values": {"mean_charges_e": {"Sr": 1.39, "Pt": -0.89, "Bi": 0.18}, "mean_basin_volumes_Å3": {"Sr": 22.1, "Pt": 24.6, "Bi": 30.8}}, "structure": {"cell": {"a": 9.931}, "sites": [["Sr", "2a", 0, 0, 0], ["Pt", "8c", 0.25, 0.25, 0.25], ["Bi", "24g", 0, 0.1586, 0.3382]], "relaxed_in": "r²SCAN+rVV10", "starting_structure": "a calculated one from the Alexandria database"}, "ground_state": {"method": "r²SCAN+rVV10", "program": "our DFT code", "energy_above_hull_meV_per_atom": 45, "magnetic_order": "none"}, "run_times": {"this_property": ["Our DFT code, r²SCAN+rVV10 single point with Bader charges (17 atoms, 6×6×6 k-mesh): 19 s on 16 vCPUs (Intel Xeon)."]}}